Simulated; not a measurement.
{"material": "amorphous SiO₂/largely crystalline HfO₂ with an oxide layer of 50% La and 50% Sr", "family": "dipole layers between amorphous silica and largely crystalline hafnia", "design": {"dopant": "La", "codopant": "Sr", "share": 50}, "added_cations_1e14_per_cm2": {"La": 3.63, "Sr": 3.63}, "method": "Learned potentials made this structure. NEP89 quenched the two films, and PET-MAD relaxed them, and then, with every mass set to 25 u, melted the middle of the stack at 5000 K, held it at 3200 K for 4.5 ps, cooled it to 1400 K in 9 ps and then to 100 K, and relaxed it. r²SCAN at 500 eV (PAW, Γ point, dipole correction) then relaxed it for up to 12 steps, towards 0.12 eV/Å. Atoms tagged 0 stayed where the potentials put them, and those tagged 2 moved as one body. The undoped stacks' and crystalline oxides' values were calculated beforehand in the DFT code, with the same PAW files. A threshold shift is the vacuum step of a blank, which is the same stack with a layer of HfO₂, less this stack's.", "check_against_measurements": "This method missed its check: for six elements, differences between mean shifts were 0.32 V off, where 0.25 was allowed and predicting no change gives 0.44. That supports a large change's direction, and not its size. The other quantities are unchecked. Measured with Sr alone, in other stacks: the most negative of five caps of unknown dose (Kirsch et al., Applied Physics Letters, 2008), whose shifts were 0.25 to 0.6 V in size (Sivasubramani et al., VLSI Symposium 2007).", "limits": "There is no silicon channel, gate metal or fixed charge, and the layer was put at the interface by hand. The potentials have no explicit long-range electrostatics. PET-MAD's energies favour large dipoles more than r²SCAN's do, so it probably exaggerates differences between layers. The slab's free faces can set its gap. The melt's height is fixed by an assumed volume for each oxide, which the added thickness mostly repeats.", "note": "This is one small glass. Its step scatters from glass to glass by 0.6 to 1.2 V, depending on the layer, so only the mean of many is a prediction. A state's shares are as the DFT code divides it among the atoms, and another division would give other shares.", "zero_of_the_shifts": "The blank only adds HfO₂ to HfO₂, which should shift nothing, yet its vacuum step lies 0.26 ± 0.05 V from that of the stack with no layer, for an unknown cause. So the zero of these shifts is unsure by about that much, and those from the blank were mostly more negative than the measured ones.", "threshold_shift_of_all_cells_V": {"mean": -0.976, "standard_error": 0.083, "cells": 127, "mean_from_the_stack_with_no_layer": -0.716}, "r2SCAN": {"vacuum_step_hafnia_less_silica_eV": -3.253, "slab_gap_eV": 1.228, "highest_filled_state_shares": {"O": 0.93, "Si": 0.07, "Hf": 0.0, "La": 0.0, "Sr": 0.0}, "lowest_empty_state_shares": {"O": 0.4, "Si": 0.0, "Hf": 0.58, "La": 0.01, "Sr": 0.01}, "threshold_shift_V": 2.255, "largest_force_left_eV_per_angstrom": 0.075, "dopants": {"La": {"effective_coordination_number": 5.28, "oxygen_bond_angstrom": 2.431, "share_of_its_oxygens_on_Si": 0.39, "share_of_its_oxygens_on_Hf": 0.61}, "Sr": {"effective_coordination_number": 6.22, "oxygen_bond_angstrom": 2.565, "share_of_its_oxygens_on_Si": 0.44, "share_of_its_oxygens_on_Hf": 0.63}}, "Si_O_Si_bridges": 42, "oxygens_on_one_Si": 12, "O_O_bonds": 0}, "structure_from_the_learned_potentials": {"cell_angstrom": [10.5, 10.5, 30.0], "elements": "O O Si Si Si Si O Si O O O Si O O O O O O O O Si Si Si Si O O O O O O O Si O O O O O O Si O Si O O O Si Si Si Si O O Si Si Si O O O Si O O O O O O Si Si Si O O O O O O Hf O O O Hf O Hf O O Hf Hf O Hf O O O O Hf O Hf Hf O O O O O O O O O O O O O O O O Hf O O Hf Hf O Hf O O O O Hf Hf Hf O Hf Hf Hf Hf O O O O O O Hf O O O O Hf Hf O O Hf O O O La Sr La La O O O Sr Sr O O O Sr La O", "tags": "010000111110011101010010010000100010011011011011111011111011000100110000112111222221222122211122112221212111111212222112121212211211222112112121111111111111111111", "positions_angstrom": [[1.488, 1.186, 7.297], [3.283, 1.424, 10.107], [5.208, 3.607, 6.641], [2.001, 6.512, 8.862], [0.108, 1.765, 7.992], [2.524, 10.424, 7.071], [9.213, 4.14, 9.561], [8.045, 9.249, 15.173], [1.082, 6.108, 12.364], [4.026, 10.131, 15.603], [8.684, 5.17, 13.784], [10.142, 4.735, 8.292], [2.964, 9.984, 8.59], [6.746, 10.299, 11.129], [4.411, 9.736, 10.776], [8.55, 10.396, 16.202], [0.076, 7.246, 5.498], [9.124, 9.556, 11.05], [6.92, 10.474, 6.51], [5.993, 1.378, 15.62], [5.449, 0.636, 6.844], [6.545, 5.991, 6.783], [2.386, 6.938, 11.922], [3.738, 6.014, 6.506], [5.057, 3.62, 8.258], [6.764, 3.773, 10.17], [7.717, 6.801, 6.027], [5.443, 2.107, 6.164], [2.614, 6.814, 5.674], [1.752, 9.341, 6.139], [2.327, 7.131, 10.314], [5.653, 4.68, 9.321], [9.348, 0.839, 7.482], [1.266, 7.563, 7.866], [5.68, 8.289, 12.67], [9.539, 5.99, 7.471], [3.376, 6.123, 8.091], [1.568, 0.192, 11.748], [7.453, 6.173, 13.342], [9.103, 8.836, 6.612], [5.519, 9.682, 11.994], [0.528, 1.544, 9.569], [10.342, 3.314, 7.511], [8.844, 7.903, 15.599], [4.831, 5.079, 12.084], [9.23, 7.217, 6.427], [1.74, 1.455, 10.656], [5.415, 0.042, 14.9], [4.604, 5.087, 10.466], [7.604, 2.715, 7.837], [7.911, 2.958, 9.326], [4.172, 0.146, 9.469], [1.452, 9.658, 13.005], [6.38, 5.532, 12.312], [8.387, 7.368, 12.61], [0.051, 8.792, 13.043], [9.0, 8.874, 12.504], [7.96, 9.428, 8.707], [1.565, 2.742, 11.613], [8.318, 1.489, 10.069], [6.523, 4.466, 6.215], [3.907, 4.44, 6.078], [3.986, 0.092, 6.324], [8.01, 10.363, 10.137], [1.427, 7.761, 6.249], [8.323, 10.082, 7.28], [4.406, 3.794, 12.946], [3.734, 6.242, 12.516], [5.176, 6.732, 6.316], [1.083, 5.178, 8.902], [6.45, 5.825, 8.434], [5.37, 0.556, 8.463], [7.455, 9.878, 20.177], [0.652, 9.123, 19.858], [7.549, 4.325, 22.68], [4.038, 5.196, 18.63], [1.474, 7.493, 20.425], [9.192, 5.316, 20.738], [7.549, 8.106, 24.059], [0.554, 6.859, 22.478], [4.049, 4.331, 22.69], [5.8, 5.442, 22.963], [4.047, 8.109, 24.065], [10.12, 5.277, 16.377], [5.799, 0.198, 22.972], [0.549, 4.33, 22.689], [9.299, 1.56, 24.452], [3.221, 7.653, 19.537], [2.298, 1.565, 24.459], [4.049, 2.861, 24.083], [5.799, 1.562, 24.449], [0.516, 3.476, 16.178], [4.096, 4.394, 20.454], [9.166, 2.737, 16.424], [2.299, 9.257, 24.496], [2.299, 4.01, 24.502], [4.42, 7.399, 17.14], [2.247, 5.388, 20.88], [9.295, 4.005, 24.501], [0.552, 9.584, 22.679], [4.041, 1.612, 22.496], [5.725, 0.278, 20.842], [2.298, 6.815, 24.443], [2.338, 6.118, 15.632], [7.548, 1.607, 22.494], [9.188, 0.31, 20.834], [1.747, 8.611, 16.865], [5.813, 5.511, 20.802], [7.006, 6.189, 18.469], [7.61, 1.595, 16.876], [6.179, 8.231, 20.072], [4.037, 6.86, 22.479], [7.74, 6.638, 20.291], [0.551, 8.107, 24.064], [5.801, 9.253, 24.491], [2.299, 0.203, 22.977], [7.549, 9.58, 22.673], [2.328, 0.352, 20.853], [0.897, 3.763, 14.283], [4.047, 9.584, 22.679], [0.984, 4.218, 19.62], [0.549, 2.86, 24.084], [4.023, 1.183, 20.178], [9.3, 6.81, 24.431], [0.541, 0.702, 19.964], [9.299, 5.441, 22.963], [2.299, 5.447, 22.968], [2.318, 0.122, 16.578], [5.192, 2.839, 19.842], [5.802, 4.007, 24.502], [2.632, 2.963, 20.063], [0.806, 0.545, 17.976], [5.797, 6.813, 24.43], [0.551, 1.612, 22.497], [7.549, 2.858, 24.08], [10.283, 2.674, 19.735], [0.877, 6.41, 18.886], [9.298, 9.25, 24.489], [7.527, 0.699, 18.685], [5.09, 7.016, 18.919], [9.3, 0.197, 22.972], [1.666, 10.457, 14.399], [7.547, 6.854, 22.475], [2.464, 6.837, 17.403], [6.631, 6.372, 14.735], [5.147, 0.26, 13.28], [2.473, 8.376, 12.781], [0.255, 6.518, 14.512], [9.942, 8.829, 17.708], [2.747, 2.406, 13.545], [4.221, 3.044, 17.342], [8.287, 9.775, 13.643], [3.684, 0.891, 18.205], [8.664, 8.279, 19.758], [7.85, 2.893, 20.371], [10.161, 4.176, 11.913], [6.582, 3.317, 17.305], [6.397, 9.273, 15.279], [1.64, 4.048, 17.794], [4.474, 7.539, 14.599], [7.819, 5.204, 16.358], [2.352, 2.128, 16.001]]}, "structure_after_r2SCAN": {"cell_angstrom": [10.5, 10.5, 30.0], "elements": "O O Si Si Si Si O Si O O O Si O O O O O O O O Si Si Si Si O O O O O O O Si O O O O O O Si O Si O O O Si Si Si Si O O Si Si Si O O O Si O O O O O O Si Si Si O O O O O O Hf O O O Hf O Hf O O Hf Hf O Hf O O O O Hf O Hf Hf O O O O O O O O O O O O O O O O Hf O O Hf Hf O Hf O O O O Hf Hf Hf O Hf Hf Hf Hf O O O O O O Hf O O O O Hf Hf O O Hf O O O La Sr La La O O O Sr Sr O O O Sr La O", "tags": "010000111110011101010010010000100010011011011011111011111011000100110000112111222221222122211122112221212111111212222112121212211211222112112121111111111111111111", "positions_angstrom": [[1.488, 1.186, 7.297], [3.332, 1.467, 10.082], [5.208, 3.607, 6.641], [2.001, 6.512, 8.862], [0.108, 1.765, 7.992], [2.524, 10.424, 7.071], [9.215, 4.189, 9.57], [8.118, 9.509, 15.052], [1.147, 6.241, 12.287], [4.153, 10.453, 15.514], [8.732, 5.407, 13.694], [10.142, 4.735, 8.292], [2.964, 9.984, 8.59], [6.801, 10.408, 11.052], [4.437, 9.744, 10.768], [8.625, 10.678, 16.053], [0.076, 7.246, 5.498], [9.229, 9.712, 10.958], [6.92, 10.474, 6.51], [6.13, 1.672, 15.354], [5.449, 0.636, 6.844], [6.545, 5.991, 6.783], [2.448, 7.078, 11.86], [3.738, 6.014, 6.506], [5.057, 3.62, 8.258], [6.758, 3.791, 10.187], [7.717, 6.801, 6.027], [5.443, 2.107, 6.164], [2.614, 6.814, 5.674], [1.752, 9.341, 6.139], [2.366, 7.228, 10.261], [5.653, 4.68, 9.321], [9.348, 0.839, 7.482], [1.266, 7.563, 7.866], [5.858, 8.406, 12.604], [9.539, 5.99, 7.471], [3.376, 6.123, 8.091], [1.621, 0.357, 11.726], [7.503, 6.409, 13.212], [9.103, 8.836, 6.612], [5.605, 9.773, 11.91], [0.54, 1.58, 9.566], [10.342, 3.314, 7.511], [8.913, 8.164, 15.485], [4.915, 5.255, 12.036], [9.23, 7.217, 6.427], [1.785, 1.569, 10.589], [5.524, 0.296, 14.756], [4.596, 5.12, 10.452], [7.619, 2.798, 7.817], [7.91, 3.019, 9.296], [4.172, 0.146, 9.469], [1.526, 9.826, 12.959], [6.464, 5.736, 12.173], [8.482, 7.575, 12.516], [0.11, 9.001, 13.015], [9.078, 9.078, 12.414], [7.96, 9.428, 8.707], [1.638, 2.902, 11.495], [8.367, 1.566, 10.029], [6.523, 4.466, 6.215], [3.907, 4.44, 6.078], [3.986, 0.092, 6.324], [8.06, 10.452, 10.06], [1.427, 7.761, 6.249], [8.323, 10.082, 7.28], [4.546, 4.023, 13.004], [3.82, 6.428, 12.44], [5.176, 6.732, 6.316], [1.083, 5.178, 8.902], [6.45, 5.825, 8.434], [5.37, 0.556, 8.463], [7.61, 10.376, 19.972], [0.814, 9.628, 19.626], [7.701, 4.887, 22.442], [4.154, 5.695, 18.399], [1.616, 7.988, 20.188], [9.33, 5.852, 20.523], [7.702, 8.668, 23.82], [0.706, 7.422, 22.239], [4.201, 4.893, 22.451], [5.952, 6.004, 22.725], [4.199, 8.671, 23.826], [10.259, 5.514, 16.276], [5.952, 0.76, 22.733], [0.701, 4.892, 22.451], [9.451, 2.122, 24.213], [3.371, 8.138, 19.34], [2.45, 2.127, 24.22], [4.201, 3.423, 23.844], [5.951, 2.124, 24.211], [0.633, 3.707, 16.033], [4.254, 4.904, 20.22], [9.258, 3.023, 16.194], [2.451, 9.819, 24.257], [2.451, 4.572, 24.264], [4.52, 7.846, 16.924], [2.398, 5.894, 20.653], [9.448, 4.568, 24.262], [0.704, 10.146, 22.441], [4.194, 2.174, 22.258], [5.888, 0.809, 20.624], [2.45, 7.377, 24.204], [2.46, 6.531, 15.422], [7.7, 2.17, 22.256], [9.349, 0.848, 20.602], [1.864, 8.98, 16.762], [5.939, 6.061, 20.576], [7.145, 6.646, 18.255], [7.703, 1.932, 16.629], [6.332, 8.762, 19.798], [4.189, 7.422, 22.24], [7.877, 7.144, 20.051], [0.703, 8.669, 23.825], [5.953, 9.815, 24.252], [2.451, 0.765, 22.738], [7.701, 10.142, 22.434], [2.465, 0.891, 20.624], [0.957, 3.991, 14.159], [4.199, 10.146, 22.441], [1.176, 4.707, 19.341], [0.701, 3.422, 23.845], [4.176, 1.695, 19.958], [9.452, 7.372, 24.193], [0.684, 1.198, 19.706], [9.451, 6.003, 22.725], [2.451, 6.009, 22.729], [2.445, 0.44, 16.403], [5.336, 3.351, 19.627], [5.954, 4.569, 24.263], [2.792, 3.473, 19.842], [0.898, 1.025, 17.724], [5.949, 7.375, 24.191], [0.703, 2.174, 22.258], [7.701, 3.42, 23.841], [10.435, 3.194, 19.418], [1.01, 6.862, 18.676], [9.45, 9.813, 24.25], [7.672, 1.164, 18.482], [5.229, 7.526, 18.683], [9.453, 0.759, 22.734], [1.763, 10.648, 14.338], [7.699, 7.416, 22.237], [2.606, 7.177, 17.208], [6.678, 6.6, 14.607], [5.188, 0.381, 13.147], [2.515, 8.52, 12.73], [0.314, 6.735, 14.367], [10.068, 9.224, 17.504], [2.864, 2.594, 13.37], [4.316, 3.475, 17.087], [8.351, 10.012, 13.516], [3.832, 1.344, 18.024], [8.826, 8.781, 19.568], [7.98, 3.385, 20.063], [10.182, 4.285, 11.848], [6.672, 3.654, 17.093], [6.48, 9.526, 15.181], [1.879, 4.492, 17.532], [4.545, 7.806, 14.451], [7.94, 5.521, 16.191], [2.497, 2.447, 15.802]]}, "run_times": ["melt and quench of 2 cells with the learned potential PET-MAD, 64 runs (162 atoms): 2,197 to 5,242 s each on 4 vCPUs (AMD EPYC, Intel Xeon).", "r²SCAN relaxation, 128 runs (162 atoms): 117 to 1,333 s each on 16 vCPUs (AMD EPYC, Intel Xeon).", "HSE06 single point, 4 runs (162 atoms): 443 to 691 s each on 16 vCPUs (AMD EPYC)."]}